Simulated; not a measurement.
{"material": "amorphous SiO₂/largely crystalline HfO₂ with an oxide layer of 75% Ga and 25% Al", "family": "dipole layers between amorphous silica and largely crystalline hafnia", "design": {"dopant": "Al", "codopant": "Ga", "share": 75}, "added_cations_1e14_per_cm2": {"Al": 1.81, "Ga": 5.44}, "method": "Learned potentials made this structure. NEP89 quenched the two films, and PET-MAD relaxed them, and then, with every mass set to 25 u, melted the middle of the stack at 5000 K, held it at 3200 K for 4.5 ps, cooled it to 1400 K in 9 ps and then to 100 K, and relaxed it. r²SCAN at 500 eV (PAW, Γ point, dipole correction) then relaxed it for up to 12 steps, towards 0.12 eV/Å. Atoms tagged 0 stayed where the potentials put them, and those tagged 2 moved as one body. The undoped stacks' and crystalline oxides' values were calculated beforehand in the DFT code, with the same PAW files. A threshold shift is the vacuum step of a blank, which is the same stack with a layer of HfO₂, less this stack's.", "check_against_measurements": "This method missed its check: for six elements, differences between mean shifts were 0.32 V off, where 0.25 was allowed and predicting no change gives 0.44. That supports a large change's direction, and not its size. The other quantities are unchecked. Measured with Al alone, in other stacks: +40 mV for each 10¹⁴/cm² (Suarez-Segovia et al., IEEE Electron Device Letters), and +0.12 V for 0.56 nm of its oxide (Zheng et al., IEEE Transactions on Electron Devices, 2022). No measured shift was compared for Ga.", "limits": "There is no silicon channel, gate metal or fixed charge, and the layer was put at the interface by hand. The potentials have no explicit long-range electrostatics. PET-MAD's energies favour large dipoles more than r²SCAN's do, so it probably exaggerates differences between layers. The slab's free faces can set its gap. The melt's height is fixed by an assumed volume for each oxide, which the added thickness mostly repeats.", "note": "This is one small glass. Its step scatters from glass to glass by 0.6 to 1.2 V, depending on the layer, so only the mean of many is a prediction. A state's shares are as the DFT code divides it among the atoms, and another division would give other shares.", "zero_of_the_shifts": "The blank only adds HfO₂ to HfO₂, which should shift nothing, yet its vacuum step lies 0.26 ± 0.05 V from that of the stack with no layer, for an unknown cause. So the zero of these shifts is unsure by about that much, and those from the blank were mostly more negative than the measured ones.", "threshold_shift_of_all_cells_V": {"mean": 0.098, "standard_error": 0.073, "cells": 128, "mean_from_the_stack_with_no_layer": 0.363}, "r2SCAN": {"vacuum_step_hafnia_less_silica_eV": -2.487, "slab_gap_eV": 3.627, "highest_filled_state_shares": {"O": 0.95, "Si": 0.02, "Hf": 0.0, "Ga": 0.02, "Al": 0.01}, "lowest_empty_state_shares": {"O": 0.41, "Si": 0.0, "Hf": 0.56, "Ga": 0.02, "Al": 0.0}, "threshold_shift_V": 0.646, "largest_force_left_eV_per_angstrom": 0.074, "dopants": {"Al": {"effective_coordination_number": 3.84, "oxygen_bond_angstrom": 1.766, "share_of_its_oxygens_on_Si": 0.29, "share_of_its_oxygens_on_Hf": 0.71}, "Ga": {"effective_coordination_number": 3.87, "oxygen_bond_angstrom": 1.838, "share_of_its_oxygens_on_Si": 0.36, "share_of_its_oxygens_on_Hf": 0.68}}, "Si_O_Si_bridges": 41, "oxygens_on_one_Si": 14, "O_O_bonds": 0}, "structure_from_the_learned_potentials": {"cell_angstrom": [10.5, 10.5, 29.0], "elements": "O Si O Si O O Si Si O Si O Si O O O O Si O O O O Si Si O O O Si O O O O O Si O O O O Si O O O O Si O O Si Si Si O O O Si O O Si O O O O O O Si Si O O O O O Si Si Si Si O Hf O O Hf O O O Hf Hf O O O Hf O Hf O Hf O O Hf O O O O Hf O O O O O Hf Hf O O Hf Hf O O Hf Hf O Hf O O Hf O O O O O O O O Hf O Hf O Hf O O O O O O Hf O O O Hf Hf Hf Ga Ga O O O Ga Ga O O O O Ga O Al O Ga Al O O O", "tags": "00111000011111000101011110011001010101110110101111110011011000000000001111222222211212111121222212111111212122222222212111122221112212121111211111111111111111111111", "positions_angstrom": [[10.264, 2.8, 5.62], [2.263, 7.018, 7.165], [5.478, 5.279, 12.478], [8.959, 1.204, 11.032], [3.777, 6.756, 11.005], [3.798, 2.827, 8.41], [10.419, 5.594, 7.66], [8.931, 3.667, 6.129], [3.517, 6.931, 6.162], [5.879, 9.298, 12.516], [5.443, 1.743, 10.149], [4.082, 2.641, 10.005], [6.18, 5.834, 10.059], [5.578, 9.674, 10.97], [2.628, 7.058, 8.745], [5.298, 7.05, 7.986], [6.586, 6.3, 8.578], [10.28, 7.48, 15.483], [7.691, 7.498, 8.643], [9.054, 6.371, 10.773], [1.378, 5.684, 6.982], [9.706, 8.406, 14.214], [7.505, 1.26, 13.79], [9.186, 2.546, 10.143], [10.434, 0.428, 10.981], [4.754, 1.205, 6.468], [3.985, 2.627, 6.805], [7.743, 0.428, 10.26], [8.215, 8.53, 14.838], [5.816, 10.239, 8.439], [1.142, 0.468, 6.251], [6.721, 10.47, 13.206], [9.658, 3.0, 8.69], [4.455, 9.182, 13.292], [2.437, 2.69, 6.257], [1.717, 3.443, 13.338], [10.167, 6.987, 8.437], [10.276, 6.375, 11.872], [2.922, 1.94, 10.896], [8.54, 1.624, 12.541], [7.506, 3.908, 5.343], [1.793, 8.778, 10.736], [6.149, 0.289, 9.938], [3.308, 9.922, 7.561], [10.322, 5.141, 12.884], [5.055, 7.336, 6.398], [0.511, 9.634, 10.141], [9.065, 7.416, 9.522], [4.222, 4.156, 10.533], [10.257, 4.004, 15.18], [9.611, 8.81, 10.073], [4.889, 5.54, 11.002], [1.452, 8.335, 6.657], [1.031, 9.946, 8.657], [2.361, 7.262, 10.357], [2.628, 0.776, 13.847], [5.306, 8.948, 6.175], [1.172, 6.366, 11.019], [4.902, 7.36, 15.109], [5.923, 6.235, 5.533], [10.247, 4.506, 8.843], [1.723, 9.815, 7.235], [6.281, 4.722, 6.104], [6.855, 5.044, 7.593], [4.933, 3.802, 6.176], [8.547, 2.899, 7.512], [9.44, 5.187, 6.439], [0.447, 2.175, 8.105], [0.943, 2.064, 6.536], [4.836, 10.209, 7.133], [4.08, 8.776, 14.787], [0.808, 4.533, 14.067], [4.03, 5.236, 19.989], [9.264, 1.278, 19.509], [0.685, 6.377, 23.594], [0.68, 8.819, 23.655], [9.434, 2.431, 23.233], [2.43, 6.426, 21.635], [4.18, 6.376, 23.592], [2.432, 1.179, 21.651], [2.43, 7.672, 23.224], [6.294, 6.298, 13.888], [2.421, 2.293, 18.139], [9.431, 9.151, 21.842], [3.487, 5.526, 17.571], [5.933, 2.431, 23.233], [6.439, 2.413, 14.188], [8.278, 7.493, 16.566], [7.779, 2.642, 20.237], [2.379, 6.663, 19.377], [5.928, 6.43, 21.634], [5.936, 3.947, 18.74], [0.684, 5.014, 22.117], [2.431, 3.897, 21.836], [7.682, 8.819, 23.657], [0.682, 3.576, 23.652], [7.478, 10.448, 20.027], [9.431, 7.675, 23.225], [10.43, 9.825, 14.154], [5.238, 0.236, 18.546], [9.717, 0.135, 17.828], [6.377, 6.62, 17.477], [4.71, 2.502, 16.796], [9.564, 6.712, 19.464], [4.182, 10.266, 22.133], [0.63, 0.356, 19.963], [9.434, 6.427, 21.638], [3.905, 3.663, 18.38], [7.683, 10.267, 22.135], [5.933, 3.902, 21.838], [7.683, 1.134, 23.61], [2.432, 2.429, 23.233], [0.682, 10.266, 22.134], [9.435, 3.897, 21.834], [7.685, 5.013, 22.114], [0.685, 1.132, 23.61], [4.18, 8.817, 23.653], [8.117, 3.775, 18.447], [4.183, 1.131, 23.609], [7.585, 3.632, 16.442], [9.652, 8.057, 17.97], [4.789, 7.774, 19.346], [9.868, 2.947, 18.732], [5.933, 9.155, 21.846], [7.685, 3.576, 23.648], [5.932, 1.183, 21.651], [5.931, 7.673, 23.224], [2.786, 10.19, 18.875], [6.108, 1.764, 19.628], [7.947, 5.952, 15.016], [4.181, 5.013, 22.116], [2.431, 9.152, 21.842], [7.904, 5.242, 19.939], [9.433, 1.178, 21.652], [7.576, 7.624, 19.635], [7.68, 6.379, 23.588], [4.434, 9.853, 15.926], [6.341, 9.055, 18.94], [0.808, 5.47, 19.761], [6.563, 7.849, 12.707], [4.181, 3.574, 23.649], [3.622, 0.611, 17.221], [0.837, 9.418, 18.263], [5.982, 6.096, 19.491], [4.872, 6.083, 16.513], [2.365, 1.312, 19.742], [9.028, 5.563, 17.52], [1.818, 5.608, 14.781], [0.851, 8.009, 19.836], [1.542, 10.211, 14.761], [8.183, 0.364, 16.785], [5.396, 4.841, 15.284], [8.339, 0.93, 15.124], [2.475, 8.448, 14.827], [7.28, 9.241, 17.184], [2.387, 1.997, 12.6], [1.756, 10.404, 16.591], [6.007, 3.216, 15.666], [9.98, 7.685, 12.795], [1.56, 7.063, 15.79], [8.852, 4.683, 15.838], [1.876, 7.598, 17.548], [4.146, 2.302, 19.936], [7.562, 1.633, 18.042]]}, "structure_after_r2SCAN": {"cell_angstrom": [10.5, 10.5, 29.0], "elements": "O Si O Si O O Si Si O Si O Si O O O O Si O O O O Si Si O O O Si O O O O O Si O O O O Si O O O O Si O O Si Si Si O O O Si O O Si O O O O O O Si Si O O O O O Si Si Si Si O Hf O O Hf O O O Hf Hf O O O Hf O Hf O Hf O O Hf O O O O Hf O O O O O Hf Hf O O Hf Hf O O Hf Hf O Hf O O Hf O O O O O O O O Hf O Hf O Hf O O O O O O Hf O O O Hf Hf Hf Ga Ga O O O Ga Ga O O O O Ga O Al O Ga Al O O O", "tags": "00111000011111000101011110011001010101110110101111110011011000000000001111222222211212111121222212111111212122222222212111122221112212121111211111111111111111111111", "positions_angstrom": [[10.264, 2.8, 5.62], [2.263, 7.018, 7.165], [5.502, 5.188, 12.432], [9.007, 1.177, 10.979], [3.792, 6.725, 11.007], [3.798, 2.827, 8.41], [10.419, 5.594, 7.66], [8.931, 3.667, 6.129], [3.517, 6.931, 6.162], [5.954, 9.224, 12.42], [5.524, 1.771, 10.122], [4.122, 2.606, 9.98], [6.166, 5.788, 10.037], [5.638, 9.674, 10.91], [2.628, 7.058, 8.745], [5.298, 7.05, 7.986], [6.586, 6.3, 8.578], [10.397, 7.423, 15.36], [7.691, 7.498, 8.643], [9.048, 6.34, 10.748], [1.378, 5.684, 6.982], [9.806, 8.362, 14.11], [7.566, 1.162, 13.698], [9.208, 2.547, 10.143], [10.486, 0.417, 10.964], [4.754, 1.205, 6.468], [3.985, 2.627, 6.805], [7.803, 0.408, 10.189], [8.308, 8.444, 14.727], [5.816, 10.239, 8.439], [1.142, 0.468, 6.251], [6.838, 10.33, 13.154], [9.658, 3.0, 8.69], [4.516, 9.119, 13.164], [2.437, 2.69, 6.257], [1.769, 3.39, 13.13], [10.167, 6.987, 8.437], [10.31, 6.323, 11.794], [2.997, 1.805, 10.825], [8.585, 1.581, 12.482], [7.506, 3.908, 5.343], [1.818, 8.753, 10.738], [6.202, 0.307, 9.901], [3.308, 9.922, 7.561], [10.35, 5.092, 12.81], [5.055, 7.336, 6.398], [0.538, 9.607, 10.138], [9.066, 7.412, 9.515], [4.173, 4.117, 10.539], [10.385, 3.892, 15.056], [9.636, 8.787, 10.088], [4.878, 5.49, 10.975], [1.452, 8.335, 6.657], [1.031, 9.946, 8.657], [2.386, 7.242, 10.347], [2.73, 0.761, 13.819], [5.306, 8.948, 6.175], [1.191, 6.318, 10.943], [4.974, 7.254, 14.956], [5.923, 6.235, 5.533], [10.247, 4.506, 8.843], [1.723, 9.815, 7.235], [6.281, 4.722, 6.104], [6.855, 5.044, 7.593], [4.933, 3.802, 6.176], [8.547, 2.899, 7.512], [9.44, 5.187, 6.439], [0.447, 2.175, 8.105], [0.943, 2.064, 6.536], [4.836, 10.209, 7.133], [4.162, 8.672, 14.646], [0.892, 4.457, 13.925], [4.191, 5.084, 19.818], [9.413, 1.135, 19.328], [0.854, 6.22, 23.406], [0.848, 8.662, 23.468], [9.603, 2.274, 23.045], [2.599, 6.27, 21.447], [4.349, 6.219, 23.404], [2.6, 1.022, 21.463], [2.599, 7.516, 23.036], [6.395, 6.213, 13.76], [2.556, 2.16, 17.979], [9.6, 8.994, 21.654], [3.601, 5.408, 17.428], [6.102, 2.274, 23.045], [6.46, 2.281, 14.062], [8.401, 7.378, 16.434], [7.941, 2.497, 20.064], [2.555, 6.542, 19.199], [6.097, 6.274, 21.447], [6.079, 3.808, 18.568], [0.852, 4.857, 21.929], [2.6, 3.74, 21.648], [7.851, 8.662, 23.469], [0.851, 3.419, 23.464], [7.651, 10.295, 19.855], [9.6, 7.518, 23.038], [10.511, 9.791, 14.068], [5.386, 0.11, 18.412], [9.842, -0.021, 17.657], [6.485, 6.506, 17.305], [4.85, 2.371, 16.661], [9.736, 6.546, 19.285], [4.35, 10.109, 21.945], [0.784, 0.212, 19.785], [9.603, 6.27, 21.45], [4.024, 3.535, 18.206], [7.852, 10.11, 21.948], [6.102, 3.745, 21.65], [7.852, 0.977, 23.422], [2.601, 2.272, 23.046], [0.85, 10.109, 21.946], [9.604, 3.74, 21.646], [7.854, 4.856, 21.927], [0.854, 0.975, 23.422], [4.348, 8.66, 23.466], [8.273, 3.625, 18.266], [4.352, 0.974, 23.421], [7.707, 3.519, 16.267], [9.802, 7.911, 17.832], [4.911, 7.622, 19.201], [10.025, 2.8, 18.547], [6.102, 8.998, 21.658], [7.854, 3.419, 23.46], [6.101, 1.026, 21.463], [6.1, 7.516, 23.036], [2.949, 10.043, 18.726], [6.246, 1.657, 19.457], [8.071, 5.86, 14.868], [4.35, 4.856, 21.929], [2.599, 8.995, 21.655], [8.059, 5.091, 19.762], [9.601, 1.021, 21.464], [7.717, 7.467, 19.444], [7.849, 6.222, 23.4], [4.559, 9.721, 15.793], [6.472, 8.919, 18.813], [0.979, 5.323, 19.581], [6.613, 7.758, 12.577], [4.35, 3.417, 23.462], [3.763, 0.484, 17.076], [0.972, 9.28, 18.097], [6.137, 5.942, 19.303], [4.96, 5.985, 16.357], [2.517, 1.171, 19.567], [9.158, 5.428, 17.353], [1.921, 5.517, 14.627], [1.022, 7.866, 19.678], [1.64, 10.136, 14.647], [8.296, 0.218, 16.635], [5.512, 4.738, 15.166], [8.43, 0.88, 15.021], [2.557, 8.367, 14.674], [7.399, 9.108, 17.061], [2.459, 1.907, 12.51], [1.886, 10.283, 16.471], [6.112, 3.114, 15.53], [10.078, 7.654, 12.698], [1.671, 6.97, 15.628], [8.965, 4.578, 15.665], [2.026, 7.48, 17.379], [4.285, 2.188, 19.77], [7.705, 1.508, 17.882]]}, "run_times": ["melt and quench of 2 cells with the learned potential PET-MAD, 64 runs (164 atoms): 2,758 to 4,999 s each on 4 vCPUs (AMD EPYC, Intel Xeon).", "r²SCAN relaxation, 128 runs (164 atoms): 114 to 558 s each on 16 vCPUs (AMD EPYC, Intel Xeon).", "HSE06 single point, 4 runs (164 atoms): 427 to 525 s each on 16 vCPUs (AMD EPYC)."]}